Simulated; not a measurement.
{"formula": "LiBaAuSe2", "space_group": "Cmme", "property": "orbital make-up of the electronic states", "method": {"name": "r²SCAN+rVV10, with Löwdin's projections of the states", "program": "our DFT code", "known_error": "In our tests on 61 crystals, our DFT code and VASP agreed within 0.05 eV on a centre and 1 point on a share nine times in ten, but another choice of orbitals often changes a share by 10 to 60% of itself, and typically moves a centre by 0.1 eV, or by 0.3 for an early metal's d and 0.7 for a metal's p."}, "notes": ["Our DFT code projects the states on free atoms' orbitals, made orthogonal by Löwdin's method, and our own script averages over energy, so counts and shares are approximate.", "A shell's centre is the mean energy of the middle 80% of its filled states, over all its element's atoms, and its marks are the means around their 10% and 90% points. Its count includes its share of the bonds, so a formally empty shell has one too.", "Energies are from the valence-band top, and states are counted down to −12 eV, or −17 for Ba 5p and Se 4p. A shell may have gaps between its marks, so its centre is a mean and needn't be a level. Weight in a distant band can pull a mark far out, and the centre too.", "The shares of the highest filled and the lowest empty state are means over any states that are degenerate with them. Those within 0.3 eV can differ, since a flatter band nearby can outweigh that state.", "The rest of the states lies in shells that aren't named, such as most elements' outer s, or in no orbital, as between the atoms. Most metals' empty p shells aren't projected on, so their neighbours' counts and shares take in part of that weight.", "The empty d shell of Ba is projected on for the shares, and not for the counts.", "The d shell of Ba is wide enough to take in part of the neighbours' states, so its weight in the filled states can be too high.", "These states are calculated without spin–orbit coupling, which would split Au 5d, Ba 5p and Se 4p.", "The remaining notes are on the crystal's structure and ground state.", "The gap in r²SCAN+rVV10 is typically 20 to 30% too narrow, by our tests.", "With spin–orbit coupling a gap in r²SCAN+rVV10 is usually too narrow, so it needn't be nearer the real one than the gap without."], "structure": {"cell": {"a": 6.058, "b": 14.139, "c": 5.786}, "sites": [["Li", "4a", 0.25, 0, 0], ["Ba", "4g", 0, 0.25, 0.2697], ["Au", "4d", 0, 0, 0.5], ["Se", "8m", 0, 0.1279, 0.7803]], "relaxed_in": "r²SCAN+rVV10", "starting_structure": "a calculated one from the Alexandria database"}, "values": {"filled_shells": {"Ba 5p": {"electrons_per_atom": 6.0, "centre_eV": -13.52, "lower_mark_eV": -14.1, "upper_mark_eV": -12.6}, "Au 5d": {"electrons_per_atom": 9.6, "centre_eV": -3.74, "lower_mark_eV": -4.9, "upper_mark_eV": -1.8}, "Se 4p": {"electrons_per_atom": 5.2, "centre_eV": -2.52, "lower_mark_eV": -5.0, "upper_mark_eV": -1.0}}, "shares_within_0.3_eV_of_the_valence_band_top_percent": {"Au 5d": 47, "Se 4p": 31, "Ba 5d": 2, "the rest": 20}, "shares_within_0.3_eV_of_the_conduction_band_bottom_percent": {"Ba 5d": 70, "Se 4p": 7, "Au 5d": 3, "the rest": 20}, "shares_of_the_highest_filled_state_percent": {"Au 5d": 44, "Se 4p": 37, "Ba 5d": 1, "the rest": 19}, "shares_of_the_lowest_empty_state_percent": {"Ba 5d": 89, "the rest": 11}}, "ground_state": {"method": "r²SCAN+rVV10", "program": "our DFT code", "energy_above_hull_meV_per_atom": 37, "magnetic_order": "none"}, "notes_on_the_results": {"notes": ["The highest energy at which Ba 5p holds most of the states is −13.15 eV, with no empty range between that and the next filled states."]}, "run_times": {"this_property": ["Our DFT code, r²SCAN+rVV10 single point with density of states, 2 runs (10 atoms, 5×5×5 k-mesh, 10×10×10 k-mesh for the density of states): 39 to 44 s each on 16 vCPUs (Intel Xeon).", "Of these, the runs added for the analysis of the shells (methods run: r²SCAN+rVV10) used 10 vCPU-minutes.", "Of these, the runs added for the analysis of the band edges (methods run: r²SCAN+rVV10) used 12 vCPU-minutes.", "A calculation may also rest on runs that weren't added for it."]}}